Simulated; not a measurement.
{"formula": "Tl4Mg3Cl10", "space_group": "I4/mmm", "property": "refractive index and optical absorption", "method": {"name": "r²SCAN+rVV10 by independent particles, moved to HSE06's gap, without excitons, local fields, phonons or spin–orbit coupling", "program": "dft", "known_error": "In our tests on 54 crystals with direct gaps over 1.2 eV, it missed the refractive index measured below the gap by 3% on average, while Abbe numbers were about a quarter too high, and absorption near the edge was often only half the measured."}, "notes": ["If p, d or f levels of Tl form a band edge, spin–orbit coupling mixes them, which can shrink the spread between polarisations.", "The onsets share the error of HSE06's gap. In our tests on ten halides of Tl or Pb, HSE06 without spin–orbit coupling missed the measured gap by 0.3 eV on average, either way.", "In our tests on five halides of Tl or Pb, HSE06's gap with the coupling was 0.4 to 1.0 eV narrower than the measured one.", "Coordinates of k are in the reciprocal axes of the conventional cell.", "The remaining notes are on the crystal's structure and ground state.", "Without spin–orbit coupling, the gap in r²SCAN+rVV10 of a halide of Tl or Pb is typically about 10% too narrow.", "With spin–orbit coupling a gap in r²SCAN+rVV10 is usually too narrow, so it needn't be nearer the real one than the gap without."], "caution": "Some of these results are doubtful; see the notes after them.", "structure": {"cell": {"a": 4.93, "c": 35.468}, "sites": [["Tl", "4e", 0, 0, 0.2987], ["Tl", "4e", 0, 0, 0.4316], ["Mg", "2a", 0, 0, 0], ["Mg", "4e", 0, 0, 0.141], ["Cl", "4c", 0, 0.5, 0], ["Cl", "4e", 0, 0, 0.0698], ["Cl", "4e", 0, 0, 0.21], ["Cl", "8g", 0, 0.5, 0.138]], "relaxed_in": "r²SCAN+rVV10", "starting_structure": "a calculated one from the Alexandria database"}, "values": {"refractive_index_at_long_wavelengths": 1.92, "electronic_permittivity": 3.69, "refractive_index_at_589_nm": 1.97, "birefringence_at_long_wavelengths": 0.007, "birefringence_at_589_nm": 0.007, "abbe_number": 29, "onset_of_direct_absorption_at_1_per_μm_eV": 5.1, "onset_above_band_gap_eV": 0.01, "onset_of_direct_absorption_at_10_per_μm_eV": 5.47, "direct_absorption_at_589_nm_per_μm": 0, "efficiency_of_an_ideal_solar_cell_0.5_μm_thick_by_direct_absorption_percent": 0.0}, "ground_state": {"method": "r²SCAN+rVV10", "program": "dft", "energy_above_hull_meV_per_atom": 14, "magnetic_order": "none"}, "notes_on_the_results": {"notes": ["Every transition is moved up by 0.60 eV, which makes the least direct gap 5.10 eV, as in HSE06. That is also its band gap, to within 0.02 eV.", "The transition across r²SCAN+rVV10's least direct gap, at a point near k = (0.49, 0, 0.11), is allowed: its Kane energy 2|p|²/m is 2.34 eV, as a mean over polarisations (3.5 across c and 0.00 along c).", "Some polarisation reaches 1 per μm at 5.10 eV, and at 5.25 eV all of them do, a spread of 0.15 eV. By axis, it is first reached at 5.10 eV across c and 5.25 eV along c.", "Up to 12 eV, the mean ε₂, smoothed by 0.1 eV, has peaks of 6.7 at 6.9 eV and 5.8 at 10.8 eV.", "Spin–orbit coupling, which is left out, narrows the least direct gap by 0.30 eV, and may move the onsets by as much."]}, "run_times": {"this_property": ["HSE06 single point with band energies (17 atoms, 25 k-points, bands at 7 k-points): 26 s on 16 vCPUs (AMD EPYC).", "r²SCAN+rVV10 single point with independent-particle optics (17 atoms, 49 k-points, 155 bands, k·p interpolation between the k-points): 1.8 min on 4 vCPUs (Intel Xeon).", "r²SCAN+rVV10 single point with independent-particle optics (17 atoms, 49 k-points, 1 k-point for the optics, 40 empty bands): 45 s on 4 vCPUs (Intel Xeon).", "Together these used 17 vCPU-minutes."]}}